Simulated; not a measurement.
{"formula": "BaTa2N4", "space_group": "Cc", "property": "Seebeck coefficient against doping and temperature", "of": {"carriers": "electrons"}, "method": {"name": "Boltzmann equation at a constant relaxation time, on HSE06's bands with spin–orbit coupling, as our own script fitted them to its levels and r²SCAN's", "program": "The DFT code and BoltzTraP2 26.3.1", "known_error": "In our only tests with gaps over 1 eV in r²SCAN, on three oxides and TiCoSb, whose gaps reach 2.2 eV, it fell short of all 14 measured coefficients, typically by a third."}, "notes": ["BoltzTraP2 interpolated the bands from 282 k-points that symmetry leaves distinct, and misses further points near the edges by about 1 meV.", "Each mass is that of one parabolic band with as many electrons and the same conductivity or Seebeck coefficient.", "The values without an axis are for grains of all orientations side by side. In so low a symmetry the axes are the conductivity's principal ones, which are found anew at each doping and temperature.", "While one sign of carrier conducts, the coefficient depends on how the relaxation time changes with energy, and not on its length. The second set of values has scattering in proportion to the density of states, which in doped crystals missed measurements by more, nearly always falling short, and sometimes had the wrong sign.", "Doping only moves the Fermi level in the static crystal's bands, which is crude at 10²¹ per cm³. Phonon drag and polarons are left out, and whether the crystal can be so doped or so heated isn't calculated.", "The remaining notes are on the crystal's structure and ground state.", "The gap in r²SCAN is typically 20 to 30% too narrow, by our tests."], "caution": "Some of these results are doubtful; see the notes after them.", "values": {"net_doping_per_cm3": [1e+18, 1e+19, 1e+20, 1e+21], "seebeck_coefficient_microvolt_per_K": {"300 K": [-631, -434, -248, -103], "600 K": [-737, -538, -342, -158], "900 K": [-779, -581, -383, -189]}, "seebeck_coefficient_with_scattering_by_density_of_states_microvolt_per_K": {"300 K": [-528, -332, -154, -47], "600 K": [-656, -459, -266, -109], "900 K": [-726, -528, -332, -154]}, "seebeck_coefficient_by_axis_microvolt_per_K": {"best conducting": {"300 K": [-642, -445, -256, -103], "600 K": [-738, -540, -343, -156], "900 K": [-777, -579, -381, -185]}, "second": {"300 K": [-632, -435, -249, -110], "600 K": [-744, -545, -350, -166], "900 K": [-788, -590, -392, -199]}, "third": {"300 K": [-607, -410, -225, -94], "600 K": [-722, -523, -328, -150], "900 K": [-769, -571, -373, -181]}}, "conductivity_over_relaxation_time_1e18_per_ohm_m_s": {"300 K": [0.016, 0.16, 1.5, 12], "600 K": [0.012, 0.12, 1.2, 10], "900 K": [0.0096, 0.096, 0.95, 8.7]}, "conductivity_over_relaxation_time_by_axis_1e18_per_ohm_m_s": {"best conducting": {"300 K": [0.023, 0.23, 2.2, 19], "600 K": [0.018, 0.18, 1.8, 16], "900 K": [0.015, 0.15, 1.4, 13]}, "second": {"300 K": [0.014, 0.14, 1.3, 11], "600 K": [0.011, 0.11, 1.1, 9.6], "900 K": [0.0091, 0.091, 0.91, 8.5]}, "third": {"300 K": [0.01, 0.1, 0.94, 6.2], "600 K": [0.0066, 0.066, 0.64, 5.2], "900 K": [0.0051, 0.051, 0.5, 4.4]}}, "fermi_level_above_the_conduction_band_bottom_eV": {"300 K": [-0.12, -0.06, 0.01, 0.1], "600 K": [-0.31, -0.19, -0.07, 0.07], "900 K": [-0.52, -0.35, -0.17, 0.03]}, "conductivity_mass_in_electron_masses": {"300 K": [1.8, 1.8, 1.9, 2.4], "600 K": [2.4, 2.4, 2.4, 2.8], "900 K": [2.9, 2.9, 3.0, 3.2]}, "seebeck_mass_in_electron_masses": {"300 K": [2.9, 2.9, 3.1, 3.7], "600 K": [3.3, 3.3, 3.3, 3.3], "900 K": [3.0, 3.0, 3.0, 2.9]}, "highest_power_factor_over_relaxation_time_1e10_W_per_m_K2_s": {"300 K": 13, "600 K": 26, "900 K": 31}, "doping_at_that_power_factor_per_cm3": {"300 K": 6e+20, "600 K": 9e+20, "900 K": 1e+21}, "seebeck_coefficient_at_that_power_factor_microvolt_per_K": {"300 K": -128, "600 K": -170, "900 K": -189}, "gap_of_these_bands_eV": 3.59}, "structure": {"cell": {"a": 8.543, "b": 13.991, "c": 6.14, "beta": 132.33}, "sites": [["Ba", "4a", 0, 0.1111, 0], ["Ta", "4a", 0.0827, 0.4337, 0.7185], ["Ta", "4a", 0.266, 0.2245, 0.7566], ["N", "4a", 0.0222, 0.2399, 0.3421], ["N", "4a", 0.1903, 0.4821, 0.5446], ["N", "4a", 0.2236, 0.3175, 0.9411], ["N", "4a", 0.2824, 0.0967, 0.9079]], "relaxed_in": "r²SCAN", "starting_structure": "a calculated one from the Alexandria database"}, "ground_state": {"method": "r²SCAN", "program": "dft", "energy_above_hull_meV_per_atom": 34, "magnetic_order": "none"}, "notes_on_the_results": {"notes": ["The bands are r²SCAN's, corrected by a fit to HSE06's own levels at 38 k-points. Near the edges the fit misses a point that is left out of it by about 3 meV, on average.", "The bands have a gap of 3.59 eV, against a gap of 2.90 eV in r²SCAN with spin–orbit coupling.", "Within 0.3 eV of their bottom, the conduction bands have minima at a point near k = (0.43, 0.01, −0.46) (2 valleys, in one spin–orbit branch), at a point near k = (0.07, 0.01, 0.42) (one valley, in one spin–orbit branch, 0.01 eV higher), at the zone-boundary point k = (0, 0, 0.5) (one valley, in one spin–orbit branch, 0.03 eV higher) and at a point near k = (0.42, 0, −0.42) (2 valleys, in one spin–orbit branch, 0.12 eV higher). Here k is in the reciprocal axes of the conventional cell. Valleys with a barrier of under 15 meV between them count as one. Where the coupling parts the spins, a valley that is named for a point may lie beside it.", "The highest power factor is sought among the dopings of 10¹⁷ to 10²¹ per cm³ that give the coefficient the carriers' own sign, and leave the Fermi level within 0.5 eV of the gap. At 900 K it is still rising at one of those limits.", "The remaining notes are on the crystal's structure and ground state.", "The crystal lies 34 meV per atom above another structure of this formula, one from the Materials Project in space group Pa-3."]}, "run_times": {"this_property": ["r²SCAN+SOC single point with band energies, 6 runs (14 atoms, 32 k-points): from 16 s (bands at 8 k-points) to 56 s (bands at 123 k-points) on 16 vCPUs, summing to 3.3 min.", "Gaussian-process model of a hybrid's correction to the bands, 3 runs: 2 to 6 s each on 4 vCPUs (AMD EPYC), summing to 12 s.", "HSE06+SOC single point with band energies, 2 runs (14 atoms, 16 k-points, light settings): 2.7 min (bands at 12 k-points) and 3.2 min (bands at 18 k-points) on 16 vCPUs.", "BoltzTraP2, band interpolation and Boltzmann transport (14 atoms, 22 bands, 282 irreducible k-points): 14 s on 4 vCPUs (AMD EPYC).", "BoltzTraP2, band interpolation and search for valleys (14 atoms, 22 bands, 282 irreducible k-points): 5 s on 4 vCPUs (AMD EPYC).", "Together these used 2.5 vCPU-hours."]}}